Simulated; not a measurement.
{"material": "amorphous In₅₃Ga₂₈Sn₁₂Hf₇ oxide", "family": "amorphous oxide semiconductors", "design": {"base": "In", "second": "Sn", "second_percent": 12, "third": "Ga", "third_percent": 28, "fourth": "Hf", "fourth_percent": 7}, "nominal_atomic_percent": {"Ga": 10.79, "Hf": 2.7, "In": 20.42, "O": 61.46, "Sn": 4.62}, "method": "One cell of this glass, which learned potentials quenched from the melt and DFT then relaxed. One cell's values scatter about the glass's. Springs kept the hot anions from pairing. So fast a quench leaves more disorder than a real glass has, and the composition may really crystallise or unmix. VASP then calculated the cells in r²SCAN+rVV10 at one k-point, without spin. A cell counts as relaxed if no force is over 0.15 eV/Å. A learned potential proposes how the ions follow a strain or a field, and directions in which it slides are pinned. That can leave one cell's modulus a fifth too high. The moduli are Voigt's averages, an upper bound. Neighbours are counted within 1.32 times the cation's usual distance to its three nearest anions, and their means are over the cations. The mean bond length averages each kind of bond's median. The formation energy is from the elements' crystals and molecules, whose runs had their own cutoff and k-meshes, with no correction. The electrons' responses are plain r²SCAN's. ε∞ is from our DFT code, by perturbation theory on a 3×3×3 mesh, with the cells as VASP had relaxed them. The ions' part of κ is VASP's, with Born charges from a finite field at one k-point. The spectrum is VASP's, of independent electrons on a 3×3×3 mesh, with the empty bands raised by HSE06's shift. Tauc's line is fitted where α is 30,000 to 200,000 per cm, and no gap is given where it ends well below the cells' lowest transitions. The index is at 633 nm, from our DFT code's ε∞, with that spectrum's dispersion.", "check_against_measurements": {"summary": "Against measurements on dense films and bulk glasses of oxides and oxynitrides, this method's mean error, and its root-mean-square error in a change, were: density 1% low and 5% (45 cases); Young's modulus 18% low and 21% (29 cases); index 1% high and 3% (34 cases); dielectric constant κ 3% low and 37% (76 cases); Tauc gap 13% low and 23% (31 cases, and 1 with no value). Over amorphous materials of all sorts, they were 1% high and 2% for 50 bond lengths, and 1% high and 13% for 53 coordination numbers. No formation energy or thermal conductivity was compared. Those cases had ε∞ from VASP's finite field at one k-point, so the index and κ with our DFT code's ε∞ haven't been compared with measurements.", "properties": {"density": {"bar": "met", "least_change_taken_as_resolved": "12%"}, "Young's modulus": {"bar": "missed, with an error in a change of 21% (23% among films), against a bar of 11% and 64% for predicting no change", "least_change_taken_as_resolved": "26%"}, "refractive index": {"bar": "missed, with an error in a change of 4.1% among films, against a bar of 3.5% and 19% for predicting no change", "least_change_taken_as_resolved": "7%"}, "dielectric constant κ": {"bar": "missed, with an error in a change of 37% (45% among films), against a bar of 15% and 90% for predicting no change", "least_change_taken_as_resolved": "57%"}, "mean bond length": {"bar": "missed, with an error in a change of 2.7% among films, against a bar of 2% and 22% for predicting no change", "least_change_taken_as_resolved": "4%"}, "mean coordination number": {"bar": "missed, with an error in a change of 13% (15% among films), against a bar of 10% and 69% for predicting no change", "least_change_taken_as_resolved": "17%"}}}, "atoms_in_the_cell": {"Ga": 11, "Hf": 3, "In": 21, "O": 64, "Sn": 5}, "density_g_per_cm3": 6.743, "youngs_modulus_gpa": 109.154, "mean_coordination": 5.4, "mean_bond_length_angstrom": 2.075, "formation_energy_ev_per_atom": -2.001, "static_dielectric_constant": 15.782, "refractive_index": 2.11, "bulk_modulus_gpa": 96.657, "shear_modulus_gpa": 41.605, "electronic_dielectric_constant": 4.251, "hse06_gap_between_levels_at_gamma_ev": 2.498, "failures": [], "structure_from_the_learned_potential": {"cubic_cell_side_angstrom": 10.972, "positions_angstrom": {"Ga": [[6.962, 0.013, 6.805], [8.063, 2.835, 2.832], [5.865, 6.421, 1.025], [5.356, 2.811, 0.623], [4.118, 5.582, 6.475], [5.194, 2.621, 6.858], [0.513, 1.964, 6.767], [9.735, 9.322, 6.697], [5.845, 9.489, 1.318], [4.831, 9.091, 5.821], [8.489, 2.769, 10.532]], "Hf": [[1.716, 4.22, 4.969], [3.244, 8.368, 10.612], [5.332, 4.459, 3.851]], "In": [[10.833, 8.292, 3.901], [3.538, 7.647, 2.917], [10.416, 0.68, 9.166], [0.848, 6.22, 1.791], [0.305, 2.615, 1.977], [2.831, 2.978, 8.682], [8.387, 0.0, 1.37], [10.36, 6.247, 6.707], [6.552, 4.954, 9.5], [3.022, 4.643, 0.401], [3.421, 0.605, 0.953], [5.599, 1.073, 3.822], [7.216, 8.707, 3.965], [10.743, 4.56, 9.698], [1.996, 0.523, 4.188], [8.652, 3.054, 7.322], [9.102, 5.162, 4.121], [3.042, 10.809, 8.14], [9.55, 0.719, 4.724], [6.326, 0.764, 9.664], [6.982, 8.452, 9.37]], "O": [[10.54, 2.716, 8.277], [8.919, 8.163, 10.174], [10.264, 3.093, 0.115], [8.403, 1.289, 9.402], [9.584, 9.062, 1.93], [7.026, 9.967, 10.942], [10.082, 0.726, 2.632], [8.543, 4.204, 9.21], [3.493, 10.31, 10.073], [0.375, 8.132, 6.06], [4.198, 7.462, 6.751], [4.558, 4.195, 7.733], [2.108, 8.126, 8.882], [8.794, 10.965, 6.766], [1.977, 3.1, 6.602], [3.499, 5.002, 4.656], [9.727, 3.575, 2.944], [8.155, 6.969, 4.608], [5.42, 0.86, 0.608], [10.045, 10.884, 0.034], [7.536, 5.877, 0.372], [6.585, 6.648, 8.336], [5.84, 5.519, 5.64], [3.994, 9.237, 1.441], [10.603, 6.454, 0.128], [7.662, 1.555, 4.087], [8.908, 7.748, 7.24], [5.088, 4.908, 0.094], [9.927, 6.617, 2.698], [6.923, 7.906, 1.88], [1.602, 4.327, 1.889], [4.885, 6.028, 2.55], [3.568, 2.635, 10.902], [7.292, 4.427, 3.403], [4.931, 8.584, 4.058], [5.521, 10.918, 5.661], [7.832, 2.063, 1.188], [1.431, 2.547, 3.906], [6.448, 2.905, 10.089], [4.298, 1.52, 8.104], [9.328, 9.491, 4.746], [0.035, 5.311, 4.999], [6.743, 10.402, 2.722], [3.035, 9.684, 6.409], [1.209, 9.785, 3.184], [6.872, 1.945, 7.219], [5.237, 7.733, 10.623], [3.726, 0.539, 3.123], [9.945, 2.513, 5.757], [10.685, 9.647, 8.359], [0.012, 6.348, 8.596], [6.661, 8.66, 6.079], [5.021, 2.768, 5.064], [0.601, 0.389, 5.719], [6.244, 10.152, 8.326], [1.471, 1.127, 8.432], [2.16, 5.823, 6.658], [5.276, 2.971, 2.442], [1.448, 0.947, 1.226], [1.865, 4.484, 9.654], [1.125, 8.884, 0.2], [2.746, 6.757, 0.832], [1.642, 7.127, 3.486], [8.589, 5.044, 6.426]], "Sn": [[7.278, 6.721, 6.425], [8.841, 7.301, 1.054], [2.212, 7.806, 6.91], [0.291, 10.286, 1.472], [10.91, 8.073, 9.652]]}}, "structure_relaxed_by_dft": {"cubic_cell_side_angstrom": 10.95, "positions_angstrom": {"Ga": [[6.952, 10.942, 6.766], [8.049, 2.828, 2.827], [5.851, 6.405, 1.016], [5.363, 2.793, 0.627], [4.112, 5.571, 6.47], [5.176, 2.602, 6.853], [0.52, 1.978, 6.754], [9.738, 9.317, 6.682], [5.818, 9.519, 1.31], [4.822, 9.093, 5.792], [8.462, 2.779, 10.506]], "Hf": [[1.721, 4.205, 4.934], [3.24, 8.334, 10.58], [5.326, 4.464, 3.85]], "In": [[10.796, 8.269, 3.891], [3.523, 7.631, 2.918], [10.407, 0.697, 9.162], [0.84, 6.195, 1.807], [0.319, 2.595, 1.983], [2.823, 2.97, 8.689], [8.365, 0.005, 1.345], [10.344, 6.229, 6.707], [6.501, 4.932, 9.447], [3.026, 4.618, 0.447], [3.402, 0.599, 0.945], [5.578, 1.087, 3.801], [7.223, 8.698, 3.936], [10.716, 4.568, 9.691], [2.018, 0.475, 4.24], [8.632, 3.044, 7.312], [9.092, 5.139, 4.127], [3.017, 10.764, 8.124], [9.537, 0.732, 4.712], [6.299, 0.762, 9.618], [6.965, 8.434, 9.336]], "O": [[10.533, 2.75, 8.262], [8.892, 8.133, 10.152], [10.247, 3.079, 0.121], [8.395, 1.29, 9.376], [9.558, 9.028, 1.929], [7.015, 9.944, 10.895], [10.053, 0.724, 2.619], [8.518, 4.221, 9.191], [3.506, 10.283, 10.054], [0.368, 8.125, 6.045], [4.194, 7.469, 6.72], [4.581, 4.199, 7.752], [2.127, 8.15, 8.832], [8.79, 0.012, 6.76], [2.005, 3.097, 6.584], [3.494, 5.012, 4.641], [9.719, 3.567, 2.932], [8.149, 6.961, 4.594], [5.414, 0.827, 0.619], [10.017, 10.831, 0.024], [7.525, 5.839, 0.371], [6.565, 6.638, 8.307], [5.838, 5.518, 5.63], [3.972, 9.211, 1.431], [10.58, 6.429, 0.133], [7.643, 1.564, 4.103], [8.896, 7.741, 7.241], [5.077, 4.879, 0.092], [9.897, 6.587, 2.698], [6.898, 7.899, 1.859], [1.622, 4.311, 1.964], [4.859, 6.009, 2.539], [3.559, 2.612, 10.888], [7.281, 4.433, 3.386], [4.943, 8.557, 4.035], [5.482, 10.923, 5.64], [7.784, 2.071, 1.178], [1.431, 2.494, 3.918], [6.427, 2.887, 10.044], [4.284, 1.5, 8.103], [9.307, 9.483, 4.731], [0.047, 5.293, 4.996], [6.743, 10.399, 2.72], [3.006, 9.695, 6.341], [1.205, 9.763, 3.187], [6.858, 1.926, 7.215], [5.21, 7.685, 10.566], [3.706, 0.531, 3.112], [9.93, 2.532, 5.734], [10.678, 9.64, 8.351], [0.046, 6.354, 8.584], [6.668, 8.679, 6.058], [5.001, 2.776, 5.059], [0.587, 0.37, 5.742], [6.211, 10.119, 8.29], [1.47, 1.131, 8.436], [2.158, 5.809, 6.654], [5.253, 2.964, 2.448], [1.426, 0.943, 1.176], [1.861, 4.47, 9.678], [1.126, 8.857, 0.203], [2.724, 6.736, 0.833], [1.635, 7.106, 3.509], [8.57, 5.033, 6.411]], "Sn": [[7.275, 6.723, 6.41], [8.814, 7.267, 1.052], [2.207, 7.798, 6.867], [0.287, 10.261, 1.473], [10.877, 8.071, 9.641]]}}, "run_times": ["r²SCAN response to a field in our DFT code, 4 runs (101 to 104 atoms): 33 to 41 s each on one H100."]}